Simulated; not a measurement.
{"material": "amorphous SiO₂/largely crystalline HfO₂ with an oxide layer of 75% Sc and 25% P", "family": "dipole layers between amorphous silica and largely crystalline hafnia", "design": {"dopant": "P", "codopant": "Sc", "share": 75}, "added_cations_1e14_per_cm2": {"P": 1.81, "Sc": 5.44}, "method": "Learned potentials made this structure. NEP89 quenched the two films, and PET-MAD relaxed them, and then, with every mass set to 25 u, melted the middle of the stack at 5000 K, held it at 3200 K for 4.5 ps, cooled it to 1400 K in 9 ps and then to 100 K, and relaxed it. r²SCAN at 500 eV (PAW, Γ point, dipole correction) then relaxed it for up to 12 steps, towards 0.12 eV/Å. Atoms tagged 0 stayed where the potentials put them, and those tagged 2 moved as one body. The undoped stacks' and crystalline oxides' values were calculated beforehand in the DFT code, with the same PAW files. A threshold shift is the vacuum step of a blank, which is the same stack with a layer of HfO₂, less this stack's. In trials with P alone, no chain of bonds joined the silica to the hafnia in 3 of 16 cells. The shift of such a cell is that of two separate faces with the oxide between them, and not of a bonded gate stack.", "check_against_measurements": "This method missed its check: for six elements, differences between mean shifts were 0.32 V off, where 0.25 was allowed and predicting no change gives 0.44. That supports a large change's direction, and not its size. The other quantities are unchecked. No measured shift was compared for P. Measured with Sc alone, in other stacks: −0.05 V for a whole film of its oxide, with fixed charge taken out (Adachi et al., ECS Transactions 11(4), 157, 2007).", "limits": "There is no silicon channel, gate metal or fixed charge, and the layer was put at the interface by hand. The potentials have no explicit long-range electrostatics. PET-MAD's energies favour large dipoles more than r²SCAN's do, so it probably exaggerates differences between layers. The slab's free faces can set its gap. The melt's height is fixed by an assumed volume for each oxide, which the added thickness mostly repeats.", "note": "This is one small glass. Its step scatters from glass to glass by 0.6 to 1.2 V, depending on the layer, so only the mean of many is a prediction. A state's shares are as the DFT code divides it among the atoms, and another division would give other shares.", "zero_of_the_shifts": "The blank only adds HfO₂ to HfO₂, which should shift nothing, yet its vacuum step lies 0.26 ± 0.05 V from that of the stack with no layer, for an unknown cause. So the zero of these shifts is unsure by about that much, and those from the blank were mostly more negative than the measured ones. This layer's mean shift is negative from the blank and positive from the stack with no layer, so the calculation doesn't show which way it moves a threshold.", "threshold_shift_of_all_cells_V": {"mean": -0.219, "standard_error": 0.077, "cells": 128, "mean_from_the_stack_with_no_layer": 0.046}, "r2SCAN": {"vacuum_step_hafnia_less_silica_eV": -1.239, "slab_gap_eV": 4.151, "highest_filled_state_shares": {"O": 0.94, "Si": 0.0, "Hf": 0.04, "Sc": 0.02, "P": 0.0}, "lowest_empty_state_shares": {"O": 0.4, "Si": 0.0, "Hf": 0.6, "Sc": 0.01, "P": 0.0}, "threshold_shift_V": 0.232, "largest_force_left_eV_per_angstrom": 0.522, "dopants": {"P": {"effective_coordination_number": 3.89, "oxygen_bond_angstrom": 1.538, "share_of_its_oxygens_on_Si": 0.12, "share_of_its_oxygens_on_Hf": 0.38}, "Sc": {"effective_coordination_number": 4.67, "oxygen_bond_angstrom": 2.058, "share_of_its_oxygens_on_Si": 0.23, "share_of_its_oxygens_on_Hf": 0.58}}, "Si_O_Si_bridges": 44, "oxygens_on_one_Si": 7, "O_O_bonds": 0}, "structure_from_the_learned_potentials": {"cell_angstrom": [10.5, 10.5, 29.0], "elements": "O Si O Si O O O O O O Si O Si O O O O Si O Si O O O Si O O Si O O O O Si Si Si O O Si O Si O O O O O O O Si Si Si O Si O Si Si O Si O O O O Si O Si Si O O O O O O Si O O Hf O O Hf Hf Hf Hf O Hf O O Hf O Hf Hf Hf Hf O Hf O O O Hf O O Hf Hf O O O O O O O O O O O Hf Hf O O O O O Hf O Hf Hf O Hf Hf O O O Hf O O O O O O O Hf O O O O O O O O Sc O O O O P O O P Sc O O O O Sc O Sc O Sc O Sc", "tags": "0111001110100100101001000110011000001110001100011101000001111011111110112112122221121222211112211221122221221212112122212112111222211211111212111111111111111111111111", "positions_angstrom": [[3.092, 1.121, 7.582], [9.661, 8.614, 10.885], [5.242, 5.702, 9.912], [5.814, 9.044, 10.77], [2.183, 6.984, 5.791], [3.866, 6.94, 7.832], [1.777, 2.128, 9.687], [9.51, 8.536, 9.248], [2.776, 0.622, 11.57], [9.058, 6.115, 8.5], [2.904, 9.808, 10.631], [5.565, 9.463, 7.424], [1.804, 0.98, 8.548], [0.337, 7.197, 10.598], [3.583, 2.873, 5.768], [0.832, 9.074, 6.43], [9.384, 1.48, 9.914], [8.568, 6.41, 6.99], [1.977, 10.041, 9.316], [7.041, 9.083, 7.985], [3.903, 4.361, 8.065], [8.55, 8.073, 11.824], [1.005, 6.893, 8.103], [4.42, 4.039, 6.551], [9.868, 6.897, 6.1], [5.643, 7.674, 11.558], [6.848, 1.183, 11.787], [9.535, 0.22, 5.421], [8.294, 2.97, 8.051], [0.472, 1.884, 12.004], [4.421, 9.568, 10.149], [8.001, 0.454, 5.954], [0.483, 0.132, 6.156], [3.167, 1.306, 5.977], [6.786, 10.088, 5.216], [8.024, 4.979, 6.367], [1.952, 6.911, 11.184], [6.976, 5.481, 11.99], [8.296, 4.523, 12.113], [7.524, 7.674, 7.232], [7.779, 2.079, 5.776], [0.487, 0.898, 7.603], [6.897, 8.927, 9.565], [9.72, 5.312, 12.197], [7.997, 10.326, 7.483], [5.934, 3.531, 6.758], [3.774, 6.914, 6.187], [8.201, 2.564, 9.648], [1.971, 2.06, 11.341], [2.47, 8.419, 11.367], [7.532, 3.424, 6.699], [4.319, 5.607, 12.481], [3.947, 5.738, 8.938], [5.308, 9.598, 5.827], [4.627, 8.132, 5.476], [0.841, 7.464, 6.579], [4.285, 0.281, 5.409], [6.838, 1.833, 10.271], [6.319, 10.17, 11.803], [10.339, 9.978, 11.33], [9.77, 1.01, 11.429], [4.343, 5.45, 5.723], [10.222, 7.081, 9.046], [5.515, 6.045, 11.531], [8.414, 3.815, 10.636], [1.553, 6.314, 12.633], [2.627, 3.337, 11.973], [2.692, 6.049, 10.031], [8.398, 1.098, 12.287], [1.712, 0.873, 5.345], [0.179, 5.68, 13.46], [0.987, 4.618, 14.327], [3.857, 3.07, 21.777], [6.975, 8.443, 18.28], [2.732, 4.921, 20.105], [9.058, 8.316, 23.732], [1.365, 8.522, 18.074], [10.355, 3.065, 23.36], [2.443, 8.318, 22.259], [5.107, 3.066, 23.361], [6.578, 10.066, 21.97], [6.753, 1.318, 18.331], [5.278, 4.914, 19.689], [9.107, 6.564, 21.774], [9.465, 10.134, 19.725], [9.058, 1.318, 23.732], [10.354, 6.565, 23.36], [10.356, 10.064, 23.361], [7.692, 1.315, 22.256], [1.404, 4.685, 18.541], [2.754, 8.263, 20.069], [4.202, 3.053, 19.595], [2.777, 3.114, 18.226], [9.107, 10.064, 21.774], [3.809, 8.318, 23.735], [6.89, 4.663, 18.181], [0.05, 4.79, 20.059], [3.808, 4.822, 23.736], [2.442, 4.818, 22.26], [4.12, 6.566, 19.682], [3.771, 8.026, 16.21], [0.999, 4.816, 23.782], [3.808, 1.319, 23.734], [9.058, 4.817, 23.732], [1.33, 6.567, 21.971], [2.809, 6.509, 17.92], [9.108, 3.066, 21.773], [6.251, 8.315, 23.78], [0.3, 8.31, 16.471], [6.58, 3.065, 21.971], [7.872, 6.571, 18.329], [5.106, 10.065, 23.361], [9.373, 9.934, 16.243], [8.004, 8.402, 20.094], [6.25, 1.315, 23.782], [7.991, 4.867, 16.404], [1.329, 3.066, 21.972], [1.329, 10.068, 21.972], [7.693, 4.815, 22.256], [7.949, 1.288, 20.096], [2.442, 1.317, 22.26], [9.378, 6.494, 19.7], [0.012, 8.294, 19.592], [7.692, 8.316, 22.257], [4.029, 10.0, 19.615], [0.275, 3.082, 18.159], [5.28, 8.274, 19.512], [3.857, 10.067, 21.776], [5.106, 6.565, 23.36], [6.578, 6.565, 21.969], [3.858, 6.568, 21.776], [8.001, 4.747, 20.033], [5.734, 10.044, 17.534], [1.0, 8.316, 23.784], [6.344, 2.33, 15.3], [2.801, 1.29, 20.14], [9.388, 3.023, 19.689], [5.274, 1.162, 19.697], [8.033, 2.949, 18.178], [1.0, 1.315, 23.784], [0.079, 6.17, 17.958], [6.25, 4.814, 23.782], [5.582, 3.023, 18.045], [2.732, 10.08, 18.111], [4.157, 3.054, 14.296], [1.494, 1.408, 18.579], [0.232, 10.327, 17.994], [0.038, 1.332, 20.042], [3.578, 5.514, 15.668], [5.908, 2.018, 12.825], [3.896, 6.569, 16.652], [9.275, 9.616, 14.355], [4.688, 0.623, 14.57], [5.239, 2.018, 14.275], [2.993, 4.523, 13.535], [8.236, 3.635, 13.448], [8.867, 1.34, 16.087], [8.094, 8.27, 16.482], [5.222, 6.392, 17.501], [8.152, 8.195, 13.793], [8.151, 10.148, 18.176], [9.26, 6.578, 16.39], [9.671, 6.626, 14.39], [5.127, 9.449, 15.535], [6.342, 8.54, 14.486], [8.21, 3.063, 15.32]]}, "structure_after_r2SCAN": {"cell_angstrom": [10.5, 10.5, 29.0], "elements": "O Si O Si O O O O O O Si O Si O O O O Si O Si O O O Si O O Si O O O O Si Si Si O O Si O Si O O O O O O O Si Si Si O Si O Si Si O Si O O O O Si O Si Si O O O O O O Si O O Hf O O Hf Hf Hf Hf O Hf O O Hf O Hf Hf Hf Hf O Hf O O O Hf O O Hf Hf O O O O O O O O O O O Hf Hf O O O O O Hf O Hf Hf O Hf Hf O O O Hf O O O O O O O Hf O O O O O O O O Sc O O O O P O O P Sc O O O O Sc O Sc O Sc O Sc", "tags": "0111001110100100101001000110011000001110001100011101000001111011111110112112122221121222211112211221122221221212112122212112111222211211111212111111111111111111111111", "positions_angstrom": [[3.092, 1.121, 7.582], [9.703, 8.638, 10.866], [5.296, 5.716, 9.841], [5.848, 9.021, 10.769], [2.183, 6.984, 5.791], [3.866, 6.94, 7.832], [1.79, 2.124, 9.696], [9.529, 8.535, 9.235], [2.807, 0.622, 11.566], [9.058, 6.115, 8.5], [2.95, 9.823, 10.611], [5.565, 9.463, 7.424], [1.804, 0.98, 8.548], [0.373, 7.202, 10.589], [3.583, 2.873, 5.768], [0.832, 9.074, 6.43], [9.446, 1.452, 9.894], [8.568, 6.41, 6.99], [2.017, 10.041, 9.302], [7.041, 9.083, 7.985], [3.903, 4.361, 8.065], [8.63, 8.13, 11.856], [1.005, 6.893, 8.103], [4.42, 4.039, 6.551], [9.868, 6.897, 6.1], [5.659, 7.642, 11.538], [6.891, 1.142, 11.727], [9.535, 0.22, 5.421], [8.294, 2.97, 8.051], [0.504, 1.879, 12.017], [4.466, 9.575, 10.147], [8.001, 0.454, 5.954], [0.483, 0.132, 6.156], [3.167, 1.306, 5.977], [6.786, 10.088, 5.216], [8.024, 4.979, 6.367], [2.001, 6.933, 11.094], [7.203, 5.557, 11.809], [8.449, 4.522, 11.952], [7.524, 7.674, 7.232], [7.779, 2.079, 5.776], [0.487, 0.898, 7.603], [6.923, 8.903, 9.561], [9.967, 5.13, 12.038], [7.997, 10.326, 7.483], [5.934, 3.531, 6.758], [3.774, 6.914, 6.187], [8.251, 2.51, 9.603], [2.002, 2.054, 11.344], [2.512, 8.423, 11.328], [7.532, 3.424, 6.699], [4.598, 5.428, 12.413], [3.947, 5.738, 8.938], [5.308, 9.598, 5.827], [4.627, 8.132, 5.476], [0.841, 7.464, 6.579], [4.285, 0.281, 5.409], [6.901, 1.779, 10.217], [6.372, 10.133, 11.794], [10.444, 9.986, 11.25], [9.826, 0.988, 11.408], [4.343, 5.45, 5.723], [10.222, 7.077, 9.041], [5.69, 6.02, 11.432], [8.49, 3.805, 10.503], [1.779, 6.206, 12.504], [2.649, 3.326, 12.007], [2.711, 6.019, 9.992], [8.441, 1.062, 12.257], [1.712, 0.873, 5.345], [0.394, 5.645, 13.258], [1.099, 4.818, 14.45], [5.343, 2.885, 21.385], [8.239, 8.237, 17.989], [4.139, 4.706, 19.717], [10.544, 8.131, 23.34], [2.61, 8.485, 17.37], [11.84, 2.88, 22.968], [3.929, 8.133, 21.867], [6.592, 2.881, 22.969], [8.064, 9.881, 21.577], [8.222, 1.161, 17.971], [6.634, 4.815, 19.206], [10.593, 6.38, 21.382], [10.906, 9.928, 19.338], [10.543, 1.133, 23.339], [11.84, 6.38, 22.967], [11.842, 9.88, 22.968], [9.177, 1.13, 21.864], [2.73, 4.499, 18.143], [4.193, 8.169, 19.695], [5.59, 2.883, 19.2], [4.167, 2.954, 17.824], [10.592, 9.879, 21.382], [5.294, 8.133, 23.343], [8.25, 4.465, 17.957], [1.487, 4.618, 19.693], [5.294, 4.637, 23.344], [3.928, 4.634, 21.868], [5.367, 6.444, 19.282], [4.264, 7.984, 15.995], [2.484, 4.631, 23.39], [5.294, 1.134, 23.342], [10.544, 4.632, 23.34], [2.815, 6.382, 21.579], [3.788, 6.37, 17.695], [10.594, 2.881, 21.381], [7.737, 8.13, 23.388], [1.238, 8.149, 16.024], [8.066, 2.88, 21.579], [9.169, 6.393, 17.881], [6.592, 9.88, 22.969], [10.327, 9.783, 15.902], [9.47, 8.126, 19.723], [7.736, 1.13, 23.39], [8.844, 4.63, 16.007], [2.815, 2.881, 21.58], [2.815, 9.883, 21.58], [9.178, 4.63, 21.864], [9.454, 1.09, 19.717], [3.927, 1.132, 21.868], [10.744, 6.322, 19.264], [1.444, 8.11, 19.011], [9.177, 8.131, 21.865], [5.465, 9.879, 19.191], [1.656, 2.863, 17.75], [6.686, 8.021, 19.272], [5.343, 9.882, 21.384], [6.591, 6.38, 22.968], [8.064, 6.38, 21.577], [5.344, 6.384, 21.384], [9.445, 4.629, 19.704], [6.861, 9.854, 17.472], [2.486, 8.131, 23.392], [6.597, 2.276, 15.051], [4.218, 1.11, 19.72], [10.862, 2.82, 19.335], [6.684, 1.06, 19.395], [9.463, 2.835, 17.912], [2.486, 1.13, 23.392], [1.18, 5.771, 17.476], [7.736, 4.63, 23.39], [7.007, 2.834, 17.667], [4.112, 10.006, 17.614], [4.262, 2.963, 14.308], [2.921, 1.252, 18.119], [1.509, 10.268, 17.416], [1.512, 1.101, 19.626], [4.258, 5.498, 15.383], [5.892, 1.992, 12.686], [4.704, 6.525, 16.353], [9.932, 9.715, 14.057], [4.879, 0.567, 14.565], [5.375, 1.961, 14.188], [3.263, 4.507, 13.479], [8.33, 3.599, 13.245], [9.097, 1.064, 16.002], [9.065, 8.154, 16.045], [6.097, 6.49, 17.014], [8.546, 8.318, 13.881], [9.457, 9.868, 17.905], [10.311, 6.247, 15.975], [9.977, 6.747, 14.017], [5.644, 9.618, 15.717], [6.784, 8.715, 14.595], [8.492, 2.878, 15.022]]}, "run_times": ["melt and quench of 2 cells with the learned potential PET-MAD, 64 runs (166 atoms): 2,189 to 5,757 s each on 4 vCPUs (AMD EPYC, Intel Xeon).", "r²SCAN relaxation, 128 runs (166 atoms): 149 to 872 s each on 16 vCPUs (AMD EPYC, Intel Xeon).", "HSE06 single point, 4 runs (166 atoms): 520 to 951 s each on 16 vCPUs (AMD EPYC, Intel Xeon)."]}